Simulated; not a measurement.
{"formula": "Sm2O2(CN2)", "space_group": "P-3m1", "property": "point defect", "of": {"defect": "O vacancy"}, "method": {"name": "DD-RSH-CAM supercell at one k-point, with the atoms held where r²SCAN left them after a search in PBEsol, and corrected for its size", "program": "VASP 6.6.1, with our DFT code for the band gap and the permittivities, and pydefect 0.10.1 for the correction", "known_error": "Seven anion vacancies' levels were 0.2 eV from measured ones on average."}, "notes": ["Charges from +2 to −4 were calculated, in a supercell of 63 atoms whose images lie 10.6 Å apart. There, at one mean-value k-point, away from Γ, VASP relaxed 19 defect structures with PBEsol, and then, with r²SCAN, the best at each charge that the defect held. A relaxation stops, often at its first step in the second functional, once it is predicted to gain under 4 meV more in the first or 8 meV in the second, and that gain is counted. One that runs out of steps may have up to 50 meV left. The size correction (after Kumagai and Oba) uses a static permittivity of 10.5 to 12.1 by axis.", "VASP then ran DD-RSH-CAM on seven of the defect's structures and on the perfect cell, with the atoms held. Those are the states that were stable in r²SCAN or might become so, and the hybrid hasn't tested any other charge. The valence-band top is the perfect cell's highest level, moved by r²SCAN's step from its k-point to the true top, and the gap of 6.1 eV is DD-RSH-CAM's by our DFT code. The 4f electrons of Sm are held in the core, so any band edge, level or trapping that they would bring is left out. DD-RSH-CAM's share of exact exchange falls from 100% at short range to 26% at long range, which is the inverse of the crystal's electronic permittivity, and is half way between at 0.4 Å.", "A charge more negative than −2 would be unusual for this defect, and isn't counted.", "Each charge's spin was chosen at a k-point that splits degenerate levels, and in PBEsol unless another came close there, so a higher one may be the true one.", "The remaining notes are on the crystal's structure and ground state.", "Sm is calculated as trivalent, with its 4f electrons held in the core, so their moment and levels are left out. Its PAW file is pslibrary's, regenerated with an added f projector that was set by agreement with VASP.", "Sm's empty 4f level may really lie below the conduction band, and narrow the gap.", "The gap in r²SCAN is usually too narrow, unless a real 4f level lies inside it."], "caution": "Some of these results are doubtful; see the notes after them.", "values": {"host_band_gap_eV": 6.1, "stable_charges": [2, 1, 0, -1, -2], "further_charges_may_be_stable": true, "transition_levels": [{"charges": "+2/+1", "above_valence_band_eV": 3.25, "below_conduction_band_eV": 2.85}, {"charges": "+1/0", "above_valence_band_eV": 4.19, "below_conduction_band_eV": 1.9}, {"charges": "0/-1", "above_valence_band_eV": 5.28, "below_conduction_band_eV": 0.82}, {"charges": "-1/-2", "above_valence_band_eV": 5.39, "below_conduction_band_eV": 0.71}]}, "structure": {"cell": {"a": 3.828, "c": 8.269}, "sites": [["Sm", "2d", "1/3", "2/3", 0.3207], ["C", "1a", 0, 0, 0], ["O", "2d", "1/3", "2/3", 0.6031], ["N", "2c", 0, 0, 0.1485]], "relaxed_in": "r²SCAN", "starting_structure": "a calculated one from the Materials Project"}, "ground_state": {"method": "r²SCAN", "program": "our DFT code", "energy_above_hull_meV_per_atom": 0, "magnetic_order_without_4f_moments": "none"}, "notes_on_the_results": {"notes": ["As the Fermi level rises through the gap, the defect's charge seems to go from +2 to +1, then 0, then −1, then −2, then −3. (+2/+1) lies 3.25 eV above the valence-band top and 2.85 eV below the conduction-band bottom. (+1/0) lies 4.19 eV above the valence-band top and 1.90 eV below the conduction-band bottom. (0/−1) lies 5.28 eV above the valence-band top and 0.82 eV below the conduction-band bottom. (−1/−2) lies 5.39 eV above the valence-band top and 0.71 eV below the conduction-band bottom. (−2/−3) isn't settled, and came out 5.81 eV above the valence-band top and 0.29 eV below the conduction-band bottom.", "Counting from the valence-band top, the study from r²SCAN's energies, in HSE06's gap of 5.0 eV, has (+2/+1) at 2.63 eV; (+1/0) at 3.54 eV; (0/−1) at 4.64 eV; (−1/−2) at 4.79 eV. That puts (+2/+1) 2.42 eV, (+1/0) 1.51 eV, (0/−1) 0.41 eV and (−1/−2) 0.26 eV below HSE06's conduction-band bottom.", "At a charge of +2, its 4 nearest Sm (at first 2.30 to 2.34 Å away) move about 0.2 Å outwards, and its 3 nearest O (at first 2.79 Å away) move about 0.25 Å inwards. At a charge of +1, with one unpaired electron and 82% of the atoms' spin on four Sm, its 4 nearest Sm (at first 2.30 to 2.34 Å away) move about 0.1 Å outwards, and its 3 nearest O (at first 2.79 Å away) move about 0.1 Å inwards. At a charge of 0, its 4 nearest Sm (at first 2.30 to 2.34 Å away) move by under 0.05 Å on average, and its 3 nearest O (at first 2.79 Å away) move about 0.05 Å inwards. At a charge of −1, with one unpaired electron and 50% of the atoms' spin on three Sm, its 4 nearest Sm (at first 2.30 to 2.34 Å away) move by under 0.05 Å on average, and its 3 nearest O (at first 2.79 Å away) move by under 0.05 Å on average. At a charge of −2, with two unpaired electrons and 60% of the atoms' spin on four Sm, its 4 nearest Sm (at first 2.30 to 2.34 Å away) move about 0.1 Å inwards, and its 3 nearest O (at first 2.79 Å away) move about 0.1 Å outwards.", "That near the conduction-band bottom, and at so high a charge, (−2/−3) may not lie in the gap at all, given the error of the correction for the cell's size. At a charge of −3 the defect has more electrons than its kind usually holds. The extra electrons may be trapped on the host's atoms beside it, and no run shows whether they would be lower if trapped far away.", "The study in r²SCAN has these doubts, which the hybrid hasn't tested. With the Fermi level at the conduction-band bottom, N on O's site and a distant vacancy of N together cost 1.3 eV less, so there this vacancy may turn into such a pair.", "In r²SCAN another spin lay about as low at a charge of −2. The hybrid wasn't run with that spin, so such a charge may be more stable than it seems here.", "The charge −1 is stable by only 0.05 eV, which is within this method's error, so it may not be stable at all. In our tests on nine oxides of Zn, Cd or main-group metals, DD-RSH-CAM's gap was always wider than the measured one, by 0.7 eV on average. So this gap may be too wide, and levels may lie nearer one edge or both than is given."]}, "run_times": {"this_property": ["Our DFT code, r²SCAN DFPT permittivity and Born charges with their ground state (7 atoms, 108 k-points, 144-point k-mesh for the field's response in a reduced basis, 400-point k-mesh for the sum of the electric susceptibility): 72 s on 4 vCPUs (AMD EPYC).", "Our DFT code, RPA@r²SCAN dielectric matrix at one q-point with its ground state (7 atoms, 4 k-points, 942 empty bands, 150 eV screening cutoff): 7 s on 16 vCPUs (Intel Xeon).", "Our DFT code, DD-RSH-CAM single point (7 atoms, 75 k-points): 18 s on 16 vCPUs (Intel Xeon).", "Our DFT code, DD-RSH-CAM's screened stand-in single point with band energies (7 atoms, 75 k-points, bands at 2 k-points): 17 s on 16 vCPUs (AMD EPYC).", "Our DFT code, r²SCAN single point (7 atoms, 108 k-points): 4 s on 4 vCPUs (Intel Xeon).", "Our DFT code, HSE06 single point with band energies (7 atoms, 75 k-points, bands at 2 k-points): 15 s on 16 vCPUs (Intel Xeon).", "Our DFT code, r²SCAN single point with band energies (7 atoms, 243 k-points, bands at 4 k-points): 6 s on 4 vCPUs (Intel Xeon).", "Our DFT code, r²SCAN DFPT Γ-point phonons, permittivity and Born charges with their ground state (7 atoms, 108 k-points, 144-point k-mesh for the field's response in a reduced basis, 400-point k-mesh for the sum of the electric susceptibility): 2.1 min on 4 vCPUs (AMD EPYC).", "pydefect, finite-size charge corrections, 34 runs: 2 to 3 s each on 4 vCPUs, summing to 71 s.", "Its runs, timed or not, include those on the perfect crystal, and the semilocal search for the defect's structures."]}}